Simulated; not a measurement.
{"formula": "BaMnSe3", "space_group": "C2/c", "property": "orbital make-up of the electronic states", "method": {"name": "r²SCAN+rVV10, with Löwdin's projections of the states", "program": "our DFT code", "known_error": "In our tests on 61 crystals, our DFT code and VASP agreed within 0.05 eV on a centre and 1 point on a share nine times in ten, but another choice of orbitals often changes a share by 10 to 60% of itself, and typically moves a centre by 0.1 eV, or by 0.3 for an early metal's d and 0.7 for a metal's p."}, "notes": ["Our DFT code projects the states on free atoms' orbitals, made orthogonal by Löwdin's method, and our own script averages over energy, so counts and shares are approximate.", "A shell's centre is the mean energy of the middle 80% of its filled states, over all its element's atoms, and its marks are the means around their 10% and 90% points. Its count includes its share of the bonds, so a formally empty shell has one too.", "Energies are from the valence-band top, and states are counted down to −12 eV, or −17 for Ba 5p and Se 4p. A shell may have gaps between its marks, so its centre is a mean and needn't be a level. Weight in a distant band can pull a mark far out, and the centre too.", "The shares of the highest filled and the lowest empty state are means over any states that are degenerate with them. Those within 0.3 eV can differ, since a flatter band nearby can outweigh that state.", "The rest of the states lies in shells that aren't named, such as most elements' outer s, or in no orbital, as between the atoms. Most metals' empty p shells aren't projected on, so their neighbours' counts and shares take in part of that weight.", "The empty d shell of Ba is projected on for the shares, and not for the counts.", "The d shell of Ba is wide enough to take in part of the neighbours' states, so its weight in the filled states can be too high.", "These states are calculated without spin–orbit coupling, which would split Ba 5p and Se 4p.", "The remaining notes are on the crystal's structure and ground state.", "r²SCAN+rVV10 can choose the wrong magnetic order, or give one to a crystal that really has none."], "caution": "The crystal's structure or ground state is in some doubt; see the notes after the results.", "structure": {"cell": {"a": 6.94, "b": 11.936, "c": 6.115, "beta": 97.02}, "sites": [["Ba", "4e", 0, 0.3296, 0.25], ["Mn", "4a", 0, 0, 0], ["Se", "4e", 0, 0.8345, 0.25], ["Se", "8f", 0.2476, 0.0797, 0.2839]], "relaxed_in": "r²SCAN+rVV10", "starting_structure": "a calculated one from the Open Quantum Materials Database"}, "values": {"filled_shells": {"Ba 5p": {"electrons_per_atom": 6.0, "centre_eV": -13.24, "lower_mark_eV": -13.9, "upper_mark_eV": -12.5}, "Mn 3d": {"electrons_per_atom": 5.3, "centre_eV": -3.58, "lower_mark_eV": -4.8, "upper_mark_eV": -2.0}, "Se 4p": {"electrons_per_atom": 4.8, "centre_eV": -2.74, "lower_mark_eV": -4.8, "upper_mark_eV": -0.7}}, "shares_within_0.3_eV_of_the_valence_band_top_percent": {"Se 4p": 92, "Mn 3d": 3, "Ba 5d": 3, "the rest": 2}, "shares_within_0.3_eV_of_the_conduction_band_bottom_percent": {"Se 4p": 50, "Mn 3d": 36, "Ba 5d": 9, "the rest": 5}, "shares_of_the_highest_filled_state_percent": {"Se 4p": 98, "the rest": 2}, "shares_of_the_lowest_empty_state_percent": {"Se 4p": 56, "Mn 3d": 31, "Ba 5d": 10, "the rest": 3}}, "ground_state": {"method": "r²SCAN+rVV10", "program": "our DFT code", "energy_above_hull_meV_per_atom": 26, "magnetic_order": "antiferromagnetic"}, "notes_on_the_results": {"notes": ["The highest energy at which Ba 5p holds most of the states is −13.00 eV, with no empty range between that and the next filled states.", "The remaining notes are on the crystal's structure and ground state.", "Calculated moments can open a gap as narrow as this crystal's in one that is really a metal, as r²SCAN's do in TaSe₂, though a real gap may also be wider."]}, "run_times": {"this_property": ["Our DFT code, r²SCAN+rVV10 single point with density of states, 2 runs (20 atoms, 75 k-points, 360-point k-mesh for the density of states, spin-polarised): 1.7 to 1.8 min each on 16 vCPUs (AMD EPYC).", "Of these, the runs added for the analysis of the shells (methods run: r²SCAN+rVV10) used 28 vCPU-minutes.", "Of these, the runs added for the analysis of the band edges (methods run: r²SCAN+rVV10) used 29 vCPU-minutes.", "A calculation may also rest on runs that weren't added for it."]}}